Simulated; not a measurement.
{"formula": "Si2ON2", "space_group": "Cmc2_1", "property": "the bulk modulus, at the volume where the RPA's energy is least", "method": {"name": "the RPA on the bulk modulus, starting from the crystal as relaxed in r²SCAN", "program": "VASP 6.6.1; our DFT code", "in_general": "Exact exchange plus correlation in the random-phase approximation (RPA), on r²SCAN's orbitals (usually PBEsol's with Na), at five volumes, without vibrations. The ground state's method gives the curve's shape. Against measurements listed by Goldzak et al. (2022) and Levämäki et al. (2014), it missed on average by 2% for seven simple insulators, 4% for ten nonmagnetic transition metals and 7% for five soft metals. r²SCAN missed by 3, 8 and 6%. VASP gives the exchange and correlation energies, or our DFT code for a soft metal, and the other repeats them only in a separate check. Our own scripts choose the cells, combine and extrapolate the runs, and fit the curve."}, "values": {"bulk_modulus_by_the_RPA_in_GPa": null}, "structure": {"cell": {"a": 8.885, "b": 5.501, "c": 4.856}, "sites": [["Si", "8b", 0.1768, 0.1506, 0], ["O", "4a", 0, 0.2108, 0.0513], ["N", "8b", 0.2183, 0.1241, 0.6552]], "relaxed_in": "r²SCAN", "starting_structure": "a measured one from the Crystallography Open Database"}, "notes_on_the_results": {"notes": ["Bulk modulus by the RPA: not settled, since its energy and stress in r²SCAN don't follow the volume smoothly, as happens near a transition."]}, "run_times": {"this_calculation": ["Our DFT code, r²SCAN relaxation in a fixed cell, 10 runs (10 atoms, 300 k-points): from 5 s (1 step) to 23 s (6 steps) on 16 vCPUs (AMD EPYC), summing to 1.9 min."]}}